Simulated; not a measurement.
{"formula": "ZnMn3O10", "space_group": "P1", "property": "relaxed structure and formation energy", "method": {"name": "r²SCAN+U+rVV10 (U = 1.7 eV on Mn)", "program": "dft", "known_error": "On oxides and halides with a U in our tests, it missed measured formation enthalpies by 0.03 eV per atom and volumes by 2% on average. Its competing phases and elements may have used any of our builds. Put on one zero, their energies agreed within 0.13 meV per atom in nine of ten, but about one magnetic run in fifty ended in another state."}, "notes": ["The hull is built from a list of measured and predicted phases of these elements, in the same method. Most of those were relaxed by a learned potential and then loosely by DFT, which in a few left the potential's cell as it was.", "The energies of the metals with a U, and of O₂, F₂ and Cl₂, each have a shift that is fitted to measured formation enthalpies.", "A label such as Zn1 counts that element's sites, in the structure's order.", "The formation energy is relative to hcp Zn, Mn's fitted energy and O₂'s fitted energy.", "Our list of phases has no other structure of this formula, so none was compared.", "In our tests on oxides, the gap in r²SCAN with a U missed measured ones by 0.5 eV on average, and was about as often too wide as too narrow.", "r²SCAN+U+rVV10 can choose the wrong magnetic order, or give one to a crystal that really has none."], "caution": "Some of these results are doubtful; see the notes after them.", "structure": {"cell": {"a": 7.561, "b": 7.563, "c": 7.864, "alpha": 66.36, "beta": 84, "gamma": 60.14}, "sites": [["Zn", "1a", 0, 0, 0], ["Zn", "1a", 0.0608, 0.7877, 0.4362], ["Mn", "1a", 0.1732, 0.1779, 0.2187], ["Mn", "1a", 0.3161, 0.4654, 0.218], ["Mn", "1a", 0.4585, 0.7504, 0.2181], ["Mn", "1a", 0.6027, 0.0358, 0.2186], ["Mn", "1a", 0.7449, 0.3222, 0.2169], ["Mn", "1a", 0.8882, 0.6086, 0.2175], ["O", "1a", 0.0656, 0.7022, 0.0722], ["O", "1a", 0.0755, 0.3953, 0.7188], ["O", "1a", 0.1438, 0.3548, 0.3521], ["O", "1a", 0.2205, 0.0148, 0.0738], ["O", "1a", 0.2599, 0.6789, 0.7092], ["O", "1a", 0.3125, 0.6125, 0.3637], ["O", "1a", 0.3465, 0.2893, 0.0866], ["O", "1a", 0.4262, 0.9237, 0.3532], ["O", "1a", 0.4422, 0.5517, 0.7281], ["O", "1a", 0.4865, 0.5808, 0.083], ["O", "1a", 0.574, 0.2075, 0.3518], ["O", "1a", 0.6349, 0.8626, 0.084], ["O", "1a", 0.7151, 0.4965, 0.3494], ["O", "1a", 0.7482, 0.1735, 0.0719], ["O", "1a", 0.8025, 0.0525, 0.7255], ["O", "1a", 0.8138, 0.895, 0.7103], ["O", "1a", 0.8419, 0.7702, 0.3636], ["O", "1a", 0.9176, 0.4325, 0.0829], ["O", "1a", 0.9638, 0.3237, 0.7213], ["O", "1a", 0.9953, 0.0859, 0.3631]], "relaxed_in": "r²SCAN+U+rVV10 (U = 1.7 eV on Mn)", "before_relaxation": {"source": "a calculated one from the Alexandria database", "space_group": "R-3", "cell": {"a": 7.758, "c": 24.79}, "sites": [["Zn", "6c", 0, 0, 0.0592], ["Mn", "18f", 0.0476, 0.2384, 0.6665], ["O", "6c", 0, 0, 0.2951], ["O", "18f", 0.045, 0.2377, 0.3724], ["O", "18f", 0.0533, 0.2626, 0.9571], ["O", "18f", 0.0718, 0.5828, 0.5045]]}}, "values": {"formation_energy_eV_per_atom": -1.373, "energy_above_hull_meV_per_atom": 76, "band_gap_eV": 1.95, "gap_is_direct": false, "least_direct_gap_eV": 1.97, "density_g_per_cm3": 3.65, "volume_Å3_per_atom": 12.67, "magnetic_order": "ferrimagnetic", "kind_of_order_is_decided_in_this_method": false, "net_moment_μB_per_formula_unit": 8.0, "dimensions_of_bonding": 2, "is_polar": true, "nearest_neighbours_Å": {"O–O": 1.2, "Mn–O": 1.88, "Zn–O": 1.88}, "neighbours": {"Zn1": "5 O (3 at 1.88 to 1.89 and 2 at 2.45 to 2.54 Å)", "Zn2": "4 O (3 at 1.89 and 1 at 2.36 Å) [ZnO₄, with angles of 86 to 140°; 2 more O at 2.80 to 2.86 Å]", "Mn1, Mn2, Mn3, Mn4, Mn5 and Mn6": "6 O at 1.88 to 1.93 Å [MnO₆ octahedron, angles 82 to 98°]", "O1, O4, O6, O14, O17 and O20": "2 Mn at 1.88 to 1.89 Å and 1 Zn at 1.88 to 1.89 Å", "O2, O9 and O16": "1 O at 1.20 to 1.21 Å", "O3, O7, O8, O10, O11, O12, O13 and O18": "3 Mn at 1.90 to 1.93 Å", "O5, O15 and O19": "1 O at 1.20 to 1.21 Å and 1 Zn at 2.36 to 2.54 Å (O–O–Zn 118 to 121°)"}, "shortest_distances_of_other_pairs_Å": {"Mn–Mn": 2.85, "Zn–Zn": 3.12, "Zn–Mn": 3.24}, "lowest_mixture_of_other_formulas": [{"formula": "Zn2Mn3O8", "space_group": "Pmn2_1", "share_of_atoms": 0.464, "formation_energy_eV_per_atom": -1.841, "structure_is_by_analogy": true}, {"formula": "MnO2", "space_group": "P4_2/mnm", "share_of_atoms": 0.321, "formation_energy_eV_per_atom": -1.849, "structure_is_from": "the Materials Project"}, {"formula": "O2", "share_of_atoms": 0.214}], "energy_above_that_mixture_meV_per_atom": 76}, "notes_on_the_results": {"notes": ["A learned potential took the first steps in at least one of the crystal's relaxations, and DFT finished the one that gave this structure. No distortion of lower symmetry was looked for, except any that an order of spins or orbitals brings, so the crystal may be unstable against one.", "The crystal's relaxation moved far from the starting structure.", "The crystal's relaxation began in space group R-3 with 28 atoms in the primitive cell, and didn't keep that symmetry.", "The strongest bonds, judged by their lengths, form layers and separate O₂ groups, and the shortest contact between those is Zn–O at 2.45 Å.", "The crystal holds O₂ or O₃ units that are hardly reduced. They gain from oxygen's fitted energy without having reacted, so it looks more stable than it is.", "The magnetic order is undecided, since the lowest states are too close to rank with confidence.", "Occupations of the d shells' natural orbitals, out of 1 for each spin, with U = 1.7 eV on Mn: Mn4, majority 0.99 × 3, 0.50 × 2 and minority 0.33, 0.32, 0.13, 0.11 × 2; Mn3, majority 0.99 × 3, 0.50 × 2 and minority 0.33, 0.32, 0.13, 0.11 × 2; Mn1, majority 0.99 × 3, 0.50 × 2 and minority 0.33, 0.32, 0.13, 0.11 × 2; Mn6, majority 0.99 × 3, 0.50 × 2 and minority 0.33, 0.32, 0.13, 0.11 × 2. Other sites are left out.", "The band gap is indirect, from a point near k = (0.18, 0.45, 0.52) to the zone-boundary point k = (0, 0.5, 0). Both edges of the gap belong to the majority spin. The least direct gap within one spin lies at the zone-boundary point k = (0, 0.5, 0). Here k is in the reciprocal axes of the conventional cell."]}, "run_times": {"relaxation_and_ground_state": ["The learned potential PET-OMat, first guess at the structure, which DFT may not use (28 atoms): 6 s on 4 vCPUs (Intel Xeon).", "r²SCAN+U+rVV10 single point, 55 runs (spin-polarised): from 6 s (28 atoms, 25 k-points, light settings) to 7.0 min (56 atoms, 54 k-points, light settings) on 16 vCPUs, summing to 47 min.", "r²SCAN+U+rVV10 single point, 86 runs (light settings): from 11 s (28 atoms, 25 k-points) to 11 min (28 atoms, 98 k-points, spin-polarised) on 4 vCPUs, summing to 3.0 h.", "r²SCAN+U+rVV10 relaxation, 20 runs (spin-polarised): from 9 s (28 atoms, 25 k-points, 2 steps) to 4.8 min (28 atoms, 100 k-points, 12 steps) on 16 vCPUs, summing to 32 min.", "r²SCAN+U+rVV10 relaxation (28 atoms, 25 k-points, spin-polarised, 8 steps): 65 s on 4 vCPUs (Intel Xeon).", "r²SCAN+U+rVV10 single point with band energies, 3 runs (28 atoms, 100 k-points, spin-polarised): from 67 s (bands at 15 k-points) to 2.9 min (bands at 53 k-points) on 16 vCPUs (Intel Xeon), summing to 6.4 min.", "Together these used 35 vCPU-hours."]}}